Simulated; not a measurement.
{"material": "amorphous SiO₂/largely crystalline HfO₂ with an oxide layer of 75% Al and 25% Sc", "family": "dipole layers between amorphous silica and largely crystalline hafnia", "design": {"dopant": "Sc", "codopant": "Al", "share": 75}, "added_cations_1e14_per_cm2": {"Al": 5.44, "Sc": 1.81}, "method": "Learned potentials made this structure. NEP89 quenched the two films, and PET-MAD relaxed them, and then, with every mass set to 25 u, melted the middle of the stack at 5000 K, held it at 3200 K for 4.5 ps, cooled it to 1400 K in 9 ps and then to 100 K, and relaxed it. r²SCAN at 500 eV (PAW, Γ point, dipole correction) then relaxed it for up to 12 steps, towards 0.12 eV/Å. Atoms tagged 0 stayed where the potentials put them, and those tagged 2 moved as one body. The undoped stacks' and crystalline oxides' values were calculated beforehand in the DFT code, with the same PAW files. A threshold shift is the vacuum step of a blank, which is the same stack with a layer of HfO₂, less this stack's.", "check_against_measurements": "This method missed its check: for six elements, differences between mean shifts were 0.32 V off, where 0.25 was allowed and predicting no change gives 0.44. That supports a large change's direction, and not its size. The other quantities are unchecked. Measured with Al alone, in other stacks: +40 mV for each 10¹⁴/cm² (Suarez-Segovia et al., IEEE Electron Device Letters), and +0.12 V for 0.56 nm of its oxide (Zheng et al., IEEE Transactions on Electron Devices, 2022). Measured with Sc alone, in other stacks: −0.05 V for a whole film of its oxide, with fixed charge taken out (Adachi et al., ECS Transactions 11(4), 157, 2007).", "limits": "There is no silicon channel, gate metal or fixed charge, and the layer was put at the interface by hand. The potentials have no explicit long-range electrostatics. PET-MAD's energies favour large dipoles more than r²SCAN's do, so it probably exaggerates differences between layers. The slab's free faces can set its gap. The melt's height is fixed by an assumed volume for each oxide, which the added thickness mostly repeats.", "note": "This is one small glass. Its step scatters from glass to glass by 0.6 to 1.2 V, depending on the layer, so only the mean of many is a prediction. A state's shares are as the DFT code divides it among the atoms, and another division would give other shares.", "zero_of_the_shifts": "The blank only adds HfO₂ to HfO₂, which should shift nothing, yet its vacuum step lies 0.26 ± 0.05 V from that of the stack with no layer, for an unknown cause. So the zero of these shifts is unsure by about that much, and those from the blank were mostly more negative than the measured ones.", "threshold_shift_of_all_cells_V": {"mean": 0.098, "standard_error": 0.076, "cells": 128, "mean_from_the_stack_with_no_layer": 0.363}, "r2SCAN": {"vacuum_step_hafnia_less_silica_eV": -2.659, "slab_gap_eV": 3.475, "highest_filled_state_shares": {"O": 0.97, "Si": 0.03, "Hf": 0.0, "Al": 0.0, "Sc": 0.0}, "lowest_empty_state_shares": {"O": 0.39, "Si": 0.0, "Hf": 0.6, "Al": 0.0, "Sc": 0.0}, "threshold_shift_V": 1.925, "largest_force_left_eV_per_angstrom": 0.094, "dopants": {"Al": {"effective_coordination_number": 4.02, "oxygen_bond_angstrom": 1.797, "share_of_its_oxygens_on_Si": 0.41, "share_of_its_oxygens_on_Hf": 0.53}, "Sc": {"effective_coordination_number": 3.93, "oxygen_bond_angstrom": 2.051, "share_of_its_oxygens_on_Si": 0.5, "share_of_its_oxygens_on_Hf": 0.5}}, "Si_O_Si_bridges": 43, "oxygens_on_one_Si": 10, "O_O_bonds": 0}, "structure_from_the_learned_potentials": {"cell_angstrom": [10.5, 10.5, 29.0], "elements": "O O Si O O O O O O O Si O O O Si Si O O Si Si O O Si Si O O Si O Si Si O Si Si Si Si Si O Si Si O Si O Si O O O O O Si O O O O O O Si O O O O O O O Si O O Si O O O O O O Hf Hf Hf O O O Hf O O O O O Hf O O O Hf Hf Hf O O O Hf O O O O O Hf O O O O O O O Hf O O O O Hf O Hf O O Hf Hf O O O Hf O O O O O Hf O Hf Hf Hf Hf O Hf O O O Hf O Hf Al O Al Al O O O O O O Al Sc O Al Sc O O Al O O", "tags": "10100010110100101111011010000011100011111111101011110000100000100001011122112221211122111112122221211212212122121111121221112222222111121112222111111111111111111111", "positions_angstrom": [[8.523, 8.559, 10.388], [10.096, 2.97, 6.361], [1.292, 9.754, 11.5], [10.276, 7.886, 8.484], [8.275, 9.634, 7.841], [0.673, 5.413, 7.602], [7.423, 2.655, 9.914], [6.567, 9.819, 5.696], [1.116, 6.342, 10.047], [0.879, 0.6, 12.298], [7.968, 6.648, 6.71], [6.397, 5.128, 13.968], [10.433, 0.871, 7.905], [6.603, 4.826, 8.702], [5.005, 8.759, 14.228], [10.237, 1.318, 6.351], [3.993, 4.308, 13.275], [8.879, 10.481, 12.024], [9.859, 1.247, 12.308], [2.293, 5.561, 10.798], [8.426, 7.992, 5.854], [3.228, 2.546, 11.442], [5.603, 4.055, 13.063], [3.906, 7.888, 8.26], [3.36, 6.63, 11.409], [9.047, 0.356, 5.726], [1.273, 0.52, 8.736], [5.052, 3.951, 6.88], [8.095, 9.594, 6.228], [8.754, 8.41, 8.792], [8.343, 4.678, 10.766], [3.902, 8.164, 11.391], [3.068, 2.843, 9.852], [2.573, 0.771, 6.196], [4.541, 2.48, 7.331], [5.128, 10.182, 6.361], [2.786, 9.271, 11.794], [1.993, 2.546, 15.341], [9.135, 8.877, 11.876], [9.019, 0.507, 16.145], [6.855, 4.19, 10.197], [5.021, 8.374, 12.613], [2.723, 3.545, 12.635], [2.9, 4.468, 9.731], [1.727, 4.669, 12.02], [2.347, 10.496, 7.632], [5.85, 2.57, 13.697], [4.578, 6.407, 8.111], [8.946, 3.255, 10.164], [9.857, 2.304, 11.065], [5.75, 7.637, 15.265], [5.804, 4.261, 11.427], [7.896, 7.128, 8.279], [5.435, 1.147, 7.043], [3.135, 2.264, 6.535], [9.962, 4.317, 7.323], [5.991, 10.0, 14.841], [4.354, 2.448, 8.938], [2.32, 7.533, 8.021], [6.473, 6.124, 6.353], [8.878, 5.3, 6.6], [1.109, 0.936, 5.516], [4.243, 8.417, 9.801], [0.96, 6.769, 8.496], [9.624, 3.639, 8.77], [4.681, 8.892, 7.246], [5.628, 5.337, 7.503], [1.826, 1.949, 9.32], [3.78, 10.468, 5.437], [0.252, 8.58, 11.858], [1.91, 2.746, 13.754], [1.086, 9.975, 9.904], [5.713, 5.659, 21.552], [6.968, 2.157, 23.134], [8.693, 3.782, 18.025], [6.034, 2.149, 19.415], [8.436, 5.661, 21.739], [5.714, 2.158, 21.552], [5.676, 0.408, 23.509], [3.456, 7.254, 18.125], [5.674, 7.414, 23.508], [0.71, 1.59, 15.718], [1.91, 9.922, 16.903], [2.314, 7.162, 16.38], [0.421, 3.91, 23.5], [9.552, 7.41, 22.027], [9.976, 9.264, 17.798], [9.838, 7.424, 19.798], [7.599, 5.634, 17.613], [3.33, 0.494, 18.066], [8.573, 0.462, 18.246], [6.97, 9.156, 23.134], [7.073, 0.336, 19.669], [3.188, 2.16, 21.748], [5.716, 9.154, 21.55], [9.55, 3.909, 22.026], [0.422, 0.409, 23.501], [7.185, 7.461, 19.373], [8.438, 9.158, 21.74], [4.652, 3.893, 19.562], [8.922, 3.535, 16.084], [4.3, 7.412, 22.038], [4.904, 1.809, 17.747], [8.117, 7.408, 23.557], [2.862, 3.91, 23.56], [4.654, 7.365, 19.895], [5.674, 3.912, 23.509], [5.138, 3.885, 16.208], [8.115, 3.91, 23.552], [1.713, 9.158, 23.134], [1.85, 3.92, 20.055], [0.42, 7.409, 23.501], [4.379, 9.121, 17.923], [2.466, 5.41, 18.131], [6.132, 5.673, 19.392], [7.186, 9.312, 17.601], [0.918, 2.262, 19.532], [0.464, 5.654, 21.544], [9.867, 4.069, 19.776], [1.714, 5.657, 23.132], [6.969, 5.66, 23.133], [1.854, 0.303, 19.496], [4.534, 0.393, 19.861], [2.404, 2.325, 18.115], [9.551, 0.41, 22.028], [3.186, 9.162, 21.748], [2.862, 0.41, 23.563], [3.186, 5.661, 21.746], [0.461, 2.157, 21.546], [8.117, 0.408, 23.555], [4.302, 0.41, 22.039], [9.765, 0.259, 19.942], [8.747, 7.348, 17.983], [0.639, 9.179, 19.5], [5.884, 9.17, 19.378], [4.302, 3.912, 22.037], [1.904, 7.581, 19.383], [3.718, 3.837, 17.692], [4.969, 5.925, 17.714], [0.463, 9.155, 21.546], [8.434, 2.159, 21.74], [1.715, 2.159, 23.132], [2.86, 7.41, 23.561], [0.899, 5.568, 19.507], [6.998, 8.889, 15.86], [7.169, 3.941, 19.566], [2.101, 8.694, 15.549], [9.719, 7.691, 14.599], [8.695, 8.083, 13.208], [3.362, 1.748, 15.727], [0.422, 9.041, 15.029], [10.342, 5.818, 17.683], [3.487, 9.037, 14.624], [8.447, 7.826, 15.919], [9.471, 2.086, 15.333], [6.209, 5.59, 15.807], [7.447, 2.126, 17.892], [1.118, 5.715, 16.256], [5.34, 1.969, 15.443], [0.18, 6.31, 14.943], [1.962, 4.047, 16.063], [0.206, 10.323, 16.258], [9.976, 2.074, 18.16], [9.421, 1.982, 13.636]]}, "structure_after_r2SCAN": {"cell_angstrom": [10.5, 10.5, 29.0], "elements": "O O Si O O O O O O O Si O O O Si Si O O Si Si O O Si Si O O Si O Si Si O Si Si Si Si Si O Si Si O Si O Si O O O O O Si O O O O O O Si O O O O O O O Si O O Si O O O O O O Hf Hf Hf O O O Hf O O O O O Hf O O O Hf Hf Hf O O O Hf O O O O O Hf O O O O O O O Hf O O O O Hf O Hf O O Hf Hf O O O Hf O O O O O Hf O Hf Hf Hf Hf O Hf O O O Hf O Hf Al O Al Al O O O O O O Al Sc O Al Sc O O Al O O", "tags": "10100010110100101111011010000011100011111111101011110000100000100001011122112221211122111112122221211212212122121111121221112222222111121112222111111111111111111111", "positions_angstrom": [[8.4, 8.553, 10.345], [10.096, 2.97, 6.361], [1.171, 9.647, 11.466], [10.276, 7.886, 8.484], [8.275, 9.634, 7.841], [0.673, 5.413, 7.602], [7.368, 2.562, 9.759], [6.567, 9.819, 5.696], [1.102, 6.348, 10.048], [0.756, 0.474, 12.296], [7.968, 6.648, 6.71], [6.347, 4.956, 13.797], [10.433, 0.871, 7.905], [6.603, 4.826, 8.702], [4.876, 8.657, 14.101], [10.237, 1.318, 6.351], [3.915, 4.175, 13.262], [8.739, 10.409, 12.036], [9.759, 1.159, 12.207], [2.271, 5.524, 10.756], [8.426, 7.992, 5.854], [3.204, 2.492, 11.398], [5.51, 3.884, 12.933], [3.906, 7.888, 8.26], [3.376, 6.555, 11.35], [9.047, 0.356, 5.726], [1.273, 0.52, 8.736], [5.052, 3.951, 6.88], [8.095, 9.594, 6.228], [8.754, 8.41, 8.792], [8.267, 4.499, 10.801], [3.826, 8.112, 11.327], [3.054, 2.821, 9.817], [2.573, 0.771, 6.196], [4.541, 2.48, 7.331], [5.128, 10.182, 6.361], [2.643, 9.119, 11.786], [1.77, 2.351, 15.134], [8.981, 8.819, 11.827], [8.783, 0.3, 15.86], [6.802, 4.078, 10.139], [4.965, 8.348, 12.497], [2.64, 3.475, 12.56], [2.86, 4.437, 9.692], [1.69, 4.643, 11.975], [2.347, 10.496, 7.632], [5.754, 2.389, 13.535], [4.578, 6.407, 8.111], [8.884, 3.137, 10.086], [9.806, 2.118, 10.9], [5.643, 7.509, 15.069], [5.682, 4.098, 11.308], [7.896, 7.128, 8.279], [5.435, 1.147, 7.043], [3.135, 2.264, 6.535], [9.962, 4.317, 7.323], [5.845, 9.9, 14.71], [4.354, 2.448, 8.938], [2.32, 7.533, 8.021], [6.473, 6.124, 6.353], [8.878, 5.3, 6.6], [1.109, 0.936, 5.516], [4.2, 8.445, 9.782], [0.96, 6.769, 8.496], [9.624, 3.639, 8.77], [4.681, 8.892, 7.246], [5.628, 5.337, 7.503], [1.809, 1.941, 9.31], [3.78, 10.468, 5.437], [0.09, 8.5, 11.806], [1.733, 2.635, 13.568], [1.045, 9.951, 9.883], [5.446, 5.462, 21.248], [6.701, 1.96, 22.83], [8.428, 3.57, 17.783], [5.785, 1.944, 19.132], [8.17, 5.464, 21.435], [5.447, 1.961, 21.248], [5.409, 0.212, 23.205], [3.228, 7.059, 17.836], [5.408, 7.217, 23.204], [0.491, 1.389, 15.5], [1.68, 9.706, 16.657], [2.089, 6.945, 16.093], [0.154, 3.713, 23.196], [9.286, 7.213, 21.723], [9.763, 9.092, 17.522], [9.606, 7.24, 19.525], [7.376, 5.442, 17.4], [3.096, 0.298, 17.786], [8.335, 0.263, 17.978], [6.704, 8.959, 22.83], [6.83, 0.138, 19.393], [2.922, 1.963, 21.444], [5.45, 8.958, 21.246], [9.284, 3.713, 21.722], [0.155, 0.212, 23.197], [6.937, 7.262, 19.138], [8.171, 8.962, 21.436], [4.404, 3.697, 19.278], [8.672, 3.377, 15.858], [4.034, 7.215, 21.734], [4.684, 1.592, 17.473], [7.851, 7.211, 23.253], [2.596, 3.713, 23.256], [4.402, 7.157, 19.604], [5.408, 3.715, 23.205], [4.992, 3.684, 15.99], [7.849, 3.713, 23.248], [1.446, 8.962, 22.83], [1.59, 3.731, 19.792], [0.154, 7.212, 23.197], [4.16, 8.928, 17.647], [2.277, 5.219, 17.905], [5.882, 5.475, 19.111], [7.016, 9.081, 17.367], [0.689, 2.074, 19.241], [0.197, 5.457, 21.24], [9.625, 3.892, 19.477], [1.448, 5.46, 22.828], [6.703, 5.463, 22.829], [1.624, 0.112, 19.228], [4.292, 0.205, 19.578], [2.193, 2.13, 17.868], [9.285, 0.214, 21.724], [2.919, 8.965, 21.444], [2.595, 0.213, 23.259], [2.92, 5.464, 21.442], [0.194, 1.961, 21.242], [7.851, 0.211, 23.251], [4.035, 0.214, 21.735], [9.522, 0.064, 19.654], [8.512, 7.159, 17.749], [0.424, 9.0, 19.208], [5.651, 8.967, 19.096], [4.036, 3.715, 21.733], [1.67, 7.4, 19.094], [3.497, 3.639, 17.393], [4.748, 5.752, 17.42], [0.196, 8.958, 21.242], [8.167, 1.962, 21.436], [1.448, 1.962, 22.828], [2.594, 7.213, 23.257], [0.68, 5.392, 19.22], [6.912, 8.74, 15.606], [6.913, 3.729, 19.307], [1.901, 8.495, 15.295], [9.54, 7.462, 14.364], [8.455, 7.975, 13.086], [3.151, 1.578, 15.515], [0.227, 8.821, 14.782], [10.146, 5.675, 17.4], [3.356, 8.882, 14.509], [8.306, 7.617, 15.713], [9.25, 1.927, 15.142], [6.045, 5.424, 15.601], [7.201, 1.914, 17.608], [0.884, 5.519, 15.975], [5.175, 1.761, 15.239], [-0.037, 6.06, 14.645], [1.736, 3.851, 15.866], [-0.022, 10.111, 15.994], [9.734, 1.876, 17.879], [9.287, 2.004, 13.454]]}, "run_times": ["melt and quench of 2 cells with the learned potential PET-MAD, 64 runs (164 atoms): 2,439 to 7,395 s each on 4 vCPUs (AMD EPYC, Intel Xeon).", "r²SCAN relaxation, 128 runs (164 atoms): 96 to 941 s each on 16 vCPUs (AMD EPYC, Intel Xeon).", "HSE06 single point, 4 runs (164 atoms): 360 to 808 s each on 16 vCPUs (AMD EPYC, Intel Xeon)."]}